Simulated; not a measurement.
{"formula": "AgMo(SO4)2", "space_group": "C2/m", "property": "a calculation that gave no result", "of": {"calculation": "magnetocrystalline anisotropy", "settings": {"functional": "r2SCAN", "self-consistent": false}}, "method": {"name": "magnetocrystalline anisotropy, for the crystal as relaxed in r²SCAN+U (U = 2.7 eV on Mo)", "program": "dft"}, "notes": ["The remaining notes are on the crystal's structure and ground state.", "The gap in r²SCAN+U may be too narrow, but a U on Mo or W can also open a gap in a crystal that is really a metal.", "r²SCAN+U can choose the wrong magnetic order, or give one to a crystal that really has none."], "caution": "The crystal's structure or ground state is in some doubt; see the notes after the results.", "structure": {"cell": {"a": 8.202, "b": 5.314, "c": 7.383, "beta": 90.06}, "sites": [["Ag", "2a", 0, 0, 0], ["Mo", "2c", 0, 0, 0.5], ["S", "4i", 0.3588, 0, 0.7225], ["O", "4i", 0.2504, 0, 0.5619], ["O", "4i", 0.2762, 0, 0.8947], ["O", "8j", 0.0334, 0.2725, 0.2914]], "relaxed_in": "r²SCAN+U (U = 2.7 eV on Mo)", "starting_structure": "a calculated one from the Alexandria database"}, "ground_state": {"method": "r²SCAN+U", "program": "dft", "energy_above_hull_meV_per_atom": 0, "magnetic_order": "ferromagnetic", "kind_of_order_is_decided_in_this_method": false}, "notes_on_the_results": {"notes": ["The anisotropy is not settled, since second variation couldn't be solved, and self-consistent runs alone aren't made for an order of so low a symmetry. The finest k-mesh has 45 points, with a smearing of 0.05 eV.", "The remaining notes are on the crystal's structure and ground state.", "The crystal's relaxation began in space group P-3m1 with 12 atoms in the primitive cell, and didn't keep that symmetry.", "The magnetic order is undecided, since an order that lay near or below parallel spins in rougher runs has no final run on this structure."]}, "run_times": {"this_calculation": ["r²SCAN single point with force-theorem magnetic anisotropy, stopped by an error (24 atoms, 45 k-points, spin-polarised): 52 s on 16 vCPUs (AMD EPYC).", "r²SCAN single point (24 atoms, 45 k-points, spin-polarised): 18 s on 16 vCPUs (AMD EPYC).", "pymatgen, Ewald sums of magnetic dipoles: 1 s on 4 vCPUs (AMD EPYC).", "Together these used 19 vCPU-minutes."]}}